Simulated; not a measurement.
{"formula": "Sr2Pt3Sn", "space_group": "R-3m", "property": "optical response and colour of a metal", "method": {"name": "r²SCAN", "program": "dft", "known_error": "In our tests on 21 metals, its reflectance near 633 nm missed the measured one by 4 percentage points in the median, but by 19 to 28 in copper, TiN and AuAl₂, and in an earlier test by 38 in VN."}, "notes": ["The spectrum is that of independent particles, without local fields or spin–orbit coupling. The free electrons' damping isn't calculated, but taken as 0.1 eV. The transitions between bands are smeared by 0.1 eV, and their lifetimes, which would smooth peaks and dips, are left out.", "A reflectance is a flat surface's at normal incidence, and the colour is that of its mirror reflection in daylight. They and ε are means over polarisations. The film is free-standing and has that mean ε, and the sunlight is AM1.5G. The sphere is far smaller than the wavelength, and a value for a range is a mean over photon energy.", "The lowest plasmon is taken as the first energy at which ε₁ rises through zero with an ε₂ under 2, or under 5 if that zero is sharp. The strongest peak of energy loss can lie far higher. Over 8 eV ε₁ often grazes zero, so the plasmon can be many eV wide, and another zero could have counted. Its energy hasn't been tested against measurement."], "values": {"unscreened_plasma_energy_of_free_electrons_eV": 5.11, "least_unscreened_plasma_energy_over_polarisations_eV": 4.13, "polarisation_of_plasmon_and_onset": "along c", "lowest_plasmon_eV": 11.66, "interband_onset_eV": null, "reflectance_percent": {"450 nm": 53, "550 nm": 61, "633 nm": 65, "650 nm": 66}, "permittivity_at_633_nm": {"ε1": -8.8, "ε2": 12}, "interband_ε2": {"0.5 eV": 77, "0.75 eV": 49, "1 eV": 33, "1.25 eV": 26, "1.5 eV": 17, "2 eV": 12, "3 eV": 6.5, "5 eV": 5.3}, "plasmonic_quality_−ε1/ε2_at_633_nm": 0.71, "colour_CIELAB": {"L*": 83, "a*": 0, "b*": 7, "C*": 7}, "sunlight_absorbed_by_an_opaque_piece_percent": 34, "daylight_through_a_10_nm_film_percent": 36, "width_of_hyperbolic_range_eV": 0.0, "absorption_of_a_small_sphere_in_water_um2_per_um3": {"400 to 700 nm": 28, "700 to 1350 nm": 4.6}, "mean_interband_ε2_from_800_to_2500_nm": 38}, "structure": {"cell": {"a": 5.804, "c": 13.217}, "sites": [["Sr", "6c", 0, 0, 0.3769], ["Pt", "9d", 0.5, 0, 0.5], ["Sn", "3a", 0, 0, 0]], "relaxed_in": "r²SCAN", "starting_structure": "a calculated one from the Alexandria database"}, "ground_state": {"method": "r²SCAN", "program": "dft", "energy_above_hull_meV_per_atom": 55, "magnetic_order": "none"}, "notes_on_the_results": {"notes": ["The free electrons' plasma energy is 5.11 eV (4.1 across c and 6.7 along c). The plasmon is given for light polarised along c, where the crystal conducts best. That polarisation's ε₁ first rises through zero at 4.00 eV, but with an ε₂ of 5.1 that is too damped to count as a plasmon. The lowest zero that is sharp, or has little loss, is the plasmon at 11.66 eV.", "Up to 8 eV, the mean ε₂ of the transitions between bands has a local peak of 78 at 0.5 eV. For light polarised along c, the ε₂ of the transitions between bands is already over 1 at 0.3 eV, the lowest energy that is looked at, so no onset is given. A clear window, in which it stays under 1 just above the plasmon, is looked for only where the plasmon lies under 5 eV.", "At 633 nm, by axis, ε is −5.4 + 15i across c and −16 + 7.4i along c. Depending on the polarisation, it reflects 57% across c and 82% along c, a contrast of 25 points.", "Between 0.5 and 5 eV, a small sphere of it in water absorbs with its most prominent peak at 3.40 eV, where its cross-section for each volume is 58 μm² per μm³ and ε is −1.7 + 5.5i for the polarisation that absorbs most. The sphere's plasmon needs ε₁ near −3.5 and a small ε₂.", "From 5.75 eV to 6.86 eV, ε₁ is negative for one polarisation and positive for another, and that is the widest of several such stretches. But to count as hyperbolic it has to be larger in size than ε₂ in both, and no such range is 0.05 eV wide. Within that stretch it comes nearest at 6.31 eV, where ε is 0.59 + 4.3i across c and −0.63 + 4.7i along c."]}, "run_times": {"this_property": ["r²SCAN single point with independent-particle optics (6 atoms, 8×8×8 k-mesh, 107 bands, k·p interpolation between the k-points): 79 s on 4 vCPUs (AMD EPYC)."]}}